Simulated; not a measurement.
{"series": "Capture at the (+1/0) level of Ge_Ga in wurtzite GaN, alone and with a neighbouring defect", "what_changes": "the neighbour", "about": "These values are gathered from the members' own records, and the series may have further members that aren't given here. A pair of members is compared in the methods that have both. The methods disagree on it if two put it in opposite orders, each by more than any stated margin, and it's otherwise too close to tell if one is within that margin. Signs are counted likewise. A percentage is null where the mean size is within the margin. Agreement between methods doesn't show that they're right.", "quantities": [{"quantity": "the level above the valence band, in eV", "methods_and_checks": ["DFT, in supercells of 120 to 224 sites, with the screened hybrid HSE06, r²SCAN with 1/ε∞ of exact exchange (DD-r²SCAN), the middle-range hybrid HISS and plain r²SCAN. Each has its own band edges and its own curves, along the line between the two charges' minima. A small v is a vacancy. HSE06's levels passed their lab check, missing 55 measured ones, mostly in Si, Ge and GaN, by 0.13 eV on average (10% of the gap), while HISS's and r²SCAN's failed it. HSE06's differences within a host missed by 0.14 eV, nearly their own mean size, its only three in oxides were about 0.4 eV too shallow, and no gate oxide or silicon nitride was checked."], "members": [{"member": "Ge_Ga–v_Ga", "note": "Its own record has further notes.", "DD-r²SCAN": 1.27, "HISS": 1.43, "r²SCAN": 0.44}, {"member": "Ge_Ga–v_N", "DD-r²SCAN": 2.77, "HISS": 2.96, "r²SCAN": 1.92}, {"member": "Ge_Ga–Li_Ga", "note": "Its own record has further notes. It's outside the gap in r²SCAN.", "DD-r²SCAN": 0.53, "HISS": 0.64, "r²SCAN": -0.07}, {"member": "Ge_Ga–N_i", "note": "Its own record has further notes.", "DD-r²SCAN": 2.07, "HISS": 2.21, "r²SCAN": 1.29}, {"member": "Ge_Ga–O_N", "note": "+1 is never the stable charge. Its own record has further notes.", "DD-r²SCAN": 2.66, "HISS": 2.82, "r²SCAN": 1.85}, {"member": "Ge_Ga–F_i", "note": "+1 is never the stable charge. It's outside the gap in r²SCAN.", "HISS": 0.67, "r²SCAN": -0.31}, {"member": "Ca_Ga–Ge_Ga", "note": "Its own record has further notes. It's outside the gap in r²SCAN.", "HISS": 0.56, "r²SCAN": -0.11}, {"member": "Ge_Ga–Mn_Ga", "DD-r²SCAN": 1.35, "HISS": 1.27, "r²SCAN": 1.02}, {"member": "Fe_Ga–Ge_Ga", "DD-r²SCAN": 2.54, "HISS": 2.23, "r²SCAN": 1.97}, {"member": "Cd_Ga–Ge_Ga", "note": "It's outside the gap in r²SCAN.", "HISS": 0.38}]}, {"quantity": "the mean of the two charges' relaxation energies, in eV", "methods_and_checks": ["DFT, in supercells of 120 to 224 sites, with the screened hybrid HSE06, r²SCAN with 1/ε∞ of exact exchange (DD-r²SCAN), the middle-range hybrid HISS and plain r²SCAN. Each has its own band edges and its own curves, along the line between the two charges' minima. A small v is a vacancy. These missed their lab check: 20 in HSE06, mostly in GaN, were too large by 0.17 eV on average (53% of their mean), as an offset and not a factor, though changes within a host were good to 28%."], "members": [{"member": "Ge_Ga–v_Ga", "note": "Its own record has further notes.", "DD-r²SCAN": 0.6, "HISS": 0.72, "r²SCAN": 0.34}, {"member": "Ge_Ga–v_N", "DD-r²SCAN": 0.61, "HISS": 0.65, "r²SCAN": 0.56}, {"member": "Ge_Ga–Li_Ga", "note": "Its own record has further notes. HSE06's, DD-r²SCAN's and r²SCAN's rest on an extended curve.", "r²SCAN": 0.26}, {"member": "Ge_Ga–N_i", "note": "Its own record has further notes.", "DD-r²SCAN": 0.8, "HISS": 0.79, "r²SCAN": 0.74}, {"member": "Ge_Ga–O_N", "note": "+1 is never the stable charge. Its own record has further notes.", "DD-r²SCAN": 1.02, "HISS": 1.11, "r²SCAN": 0.9}, {"member": "Ge_Ga–F_i", "note": "+1 is never the stable charge. HSE06's, DD-r²SCAN's, HISS's and r²SCAN's rest on an extended curve.", "DD-r²SCAN": 1.75, "HISS": 1.85}, {"member": "Ca_Ga–Ge_Ga", "note": "Its own record has further notes. HSE06's, DD-r²SCAN's and r²SCAN's rest on an extended curve.", "DD-r²SCAN": 0.63, "HISS": 0.73, "r²SCAN": 0.22}, {"member": "Ge_Ga–Mn_Ga", "DD-r²SCAN": 0.68, "HISS": 0.75, "r²SCAN": 0.6}, {"member": "Fe_Ga–Ge_Ga", "DD-r²SCAN": 0.56, "HISS": 0.62, "r²SCAN": 0.45}, {"member": "Cd_Ga–Ge_Ga", "note": "HSE06's and DD-r²SCAN's rest on an extended curve.", "DD-r²SCAN": 0.46, "HISS": 0.6}]}, {"quantity": "the classical barrier to capturing an electron, in eV, where the level is in the gap and the curves give one under 2.5", "methods_and_checks": ["DFT, in supercells of 120 to 224 sites, with the screened hybrid HSE06, r²SCAN with 1/ε∞ of exact exchange (DD-r²SCAN), the middle-range hybrid HISS and plain r²SCAN. Each has its own band edges and its own curves, along the line between the two charges' minima. A small v is a vacancy. These missed their lab check: half of 16 in HSE06 were 0.12 to 2.3 eV where the measured activation energy is under 0.09, so a high one doesn't show that the real capture is slow."], "members": [{"member": "Ge_Ga–v_Ga", "note": "Its own record has further notes. HSE06's is not found, as the level stops moving. HISS's rests on an extended curve. In HSE06 the carrier moves to other atoms on the way to the conduction band, and the curves follow it."}, {"member": "Ge_Ga–v_N", "DD-r²SCAN": 0.04, "HISS": 0.08, "r²SCAN": 0.01}, {"member": "Ge_Ga–Li_Ga", "note": "Its own record has further notes. HSE06's, DD-r²SCAN's and HISS's rest on an extended curve."}, {"member": "Ge_Ga–N_i", "note": "Its own record has further notes.", "r²SCAN": 0.05}, {"member": "Ge_Ga–O_N", "note": "+1 is never the stable charge. Its own record has further notes. DD-r²SCAN's and HISS's rest on an extended curve.", "DD-r²SCAN": 0.0, "HISS": 0.01, "r²SCAN": 0.04}, {"member": "Ge_Ga–F_i", "note": "+1 is never the stable charge.", "DD-r²SCAN": 0.67}, {"member": "Ca_Ga–Ge_Ga", "note": "Its own record has further notes."}, {"member": "Ge_Ga–Mn_Ga"}, {"member": "Fe_Ga–Ge_Ga", "r²SCAN": 0.0}, {"member": "Cd_Ga–Ge_Ga", "note": "HSE06's is over 2.5."}]}, {"quantity": "the classical barrier to capturing a hole, in eV, where the level is in the gap and the curves give one under 2.5", "methods_and_checks": ["DFT, in supercells of 120 to 224 sites, with the screened hybrid HSE06, r²SCAN with 1/ε∞ of exact exchange (DD-r²SCAN), the middle-range hybrid HISS and plain r²SCAN. Each has its own band edges and its own curves, along the line between the two charges' minima. A small v is a vacancy. These missed their lab check: half of 16 in HSE06 were 0.12 to 2.3 eV where the measured activation energy is under 0.09, so a high one doesn't show that the real capture is slow."], "members": [{"member": "Ge_Ga–v_Ga", "note": "Its own record has further notes. HSE06's, DD-r²SCAN's and r²SCAN's rest on an extended curve.", "r²SCAN": 0.01}, {"member": "Ge_Ga–v_N"}, {"member": "Ge_Ga–Li_Ga", "note": "Its own record has further notes. HSE06's and DD-r²SCAN's rest on an extended curve.", "DD-r²SCAN": 0.0, "HISS": 0.01}, {"member": "Ge_Ga–N_i", "note": "Its own record has further notes. HSE06's, DD-r²SCAN's, HISS's and r²SCAN's rest on an extended curve.", "r²SCAN": 0.09}, {"member": "Ge_Ga–O_N", "note": "+1 is never the stable charge. Its own record has further notes. r²SCAN's rests on an extended curve."}, {"member": "Ge_Ga–F_i", "note": "+1 is never the stable charge. HSE06's and DD-r²SCAN's rest on an extended curve.", "HISS": 0.26}, {"member": "Ca_Ga–Ge_Ga", "note": "Its own record has further notes. DD-r²SCAN's rests on an extended curve.", "DD-r²SCAN": 0.0, "HISS": 0.01}, {"member": "Ge_Ga–Mn_Ga", "note": "HSE06's, DD-r²SCAN's and r²SCAN's rest on an extended curve."}, {"member": "Fe_Ga–Ge_Ga"}, {"member": "Cd_Ga–Ge_Ga", "note": "DD-r²SCAN's rests on an extended curve.", "DD-r²SCAN": 0.0, "HISS": 0.01}]}]}